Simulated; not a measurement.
{"formula": "Tb(OH)3", "space_group": "P6_3/m", "property": "dielectric response", "method": {"name": "r²SCAN perturbation theory, at 0 K", "program": "our DFT code", "known_error": "In our tests against measurements, in r²SCAN, electronic permittivities of main-group and closed-shell compounds were typically 4% too high (65 crystals); in oxides with 4f in the core, three electronic ones were within 7%, but no tested crystal was molecular or hydrogen-bonded."}, "notes": ["Harmonic stretches of bonds to H lie several per cent above the real ones.", "The indices and the reflectance, at normal incidence, hold well below the gap and above the vibrations, and the polarisability is by Clausius and Mossotti's relation. A single permittivity is a mean over directions, and the single index and the reflectance follow from the mean electronic permittivity. The principal indices are listed lowest first, and the birefringence is their spread.", "Tensors have x along a and y in the plane of a and b, and a Born tensor is that of the atom at its site's listed position, with a row for each direction of the field.", "The listed frequencies are harmonic, at Γ and transverse, with each degenerate set given once. Stability away from Γ wasn't calculated.", "The remaining notes are on the crystal's structure and ground state.", "Tb is calculated as trivalent, with its 4f electrons held in the core, so their moment and levels are left out. Its PAW file is pslibrary's, regenerated with an added f projector that was set by agreement with VASP.", "Tb's filled 4f level can really lie above the anions' bands, and narrow the gap greatly.", "The gap in r²SCAN is usually too narrow, unless a real 4f level lies inside it."], "caution": "Some of these results are doubtful; see the notes after them.", "structure": {"cell": {"a": 6.28, "c": 3.556}, "sites": [["Tb", "2c", "1/3", "2/3", 0.25], ["O", "6h", 0.3951, 0.0834, 0.25], ["H", "6h", 0.2761, 0.1373, 0.25]], "relaxed_in": "r²SCAN", "starting_structure": "a measured one from the Crystallography Open Database"}, "values": {"static_permittivity": null, "electronic_permittivity": 3.16, "ionic_permittivity": null, "refractive_index": 1.78, "principal_refractive_indices": [1.758, 1.758, 1.814], "birefringence": 0.056, "reflectance_below_the_gap": 0.078, "electronic_polarisability_Å3_per_formula_unit": 6.06, "static_permittivity_tensor": null, "electronic_permittivity_tensor": [[3.09, 0, 0], [0, 3.09, 0], [0, 0, 3.29]], "born_charges_e": [{"site": "Tb", "mean": 3.61, "tensor": [[3.47, -0.01, 0], [0.01, 3.47, 0], [0, 0, 3.9]]}, {"site": "O", "mean": -1.57, "tensor": [[-1.1, -0.08, 0], [-0.05, -1.85, 0], [0, 0, -1.78]]}, {"site": "H", "mean": 0.37, "tensor": [[0.21, -0.03, 0], [-0.06, 0.42, 0], [0, 0, 0.48]]}], "infrared_active_frequencies_cm-1": [146, 279, 297, 355, 710, 3798], "permittivity_that_each_adds": null, "other_optical_frequencies_cm-1": [117, 138, 206, 240, 287, 290, 324, 343, 397, 413, 471, 476, 631, 695, 734, 739, 775, 3788, 3798, 3799], "highest_polar_longitudinal_frequency_cm-1": 3804}, "ground_state": {"method": "r²SCAN", "program": "our DFT code", "energy_above_hull_meV_per_atom": 0, "magnetic_order_without_4f_moments": "none"}, "notes_on_the_results": {"notes": ["The static permittivity is too unsure to count as a result. It rests on a polar vibration so soft, at 146 cm⁻¹, that a small error in the forces would change it by more than a fifth. As calculated, the static permittivity would be 7.30 in the plane of a and b and 54.7 along c, with a mean of 23.1. The polar vibrations' mean frequency, weighted by what each adds and taken over inverse squares, is only roughly 155 cm⁻¹.", "The lowest optical vibration's kinetic energy is 97% Tb, and the highest one's 94% H.", "The structure's symmetry forbids piezoelectricity.", "The remaining notes are on the crystal's structure and ground state.", "Only estimates put some other structures of this formula higher, so one may still be lower. They rest partly on stored DFT results in VASP's r²SCAN, shifted by a fit to the scale of our DFT code's r²SCAN, and partly on a structure that a learned potential relaxed, and DFT didn't."]}, "run_times": {"this_property": ["Our DFT code, r²SCAN DFPT Γ-point phonons, permittivity and Born charges with their ground state (14 atoms, 112 k-points): 1.7 min on 16 vCPUs (Intel Xeon)."]}}